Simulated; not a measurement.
{"capacitor": "A film of tetragonal (P4mm) PbTiO₃ (001), 17 cation planes thick, ending in PbO, at the polar bulk's lattice, between V(001) electrodes", "model": "It's a periodic stack at 0 K, which starts as one domain with abrupt, coherent interfaces, though the search may move their outermost anions. One slab of the electrode joins the film's top to the next image's bottom, which shorts the capacitor. The cell's area is 15.0 Å², each plane has 1 of the film's cations, and the electrodes are strained onto it. All but three planes at each face of the film move sideways as one, so in its middle the octahedra can't tilt, nor the film polarise in its plane. Each electrode is centred on the fourfold axis of a simple perovskite's cell, and the stack is held to whatever symmetry it has.", "method": "Plane-wave PAW DFT in VASP 6.6.1 at 520 eV, with 9 irreducible k-points, Gaussian smearing of 0.15 eV and no spin. For each face the learned potential PET-MAD proposed structures, from the registries that keep a simple perovskite's fourfold axis, at one orientation of the electrode. Where it found several low ones, they were ranked by three DFT steps each, in a film of 9 cation planes whose middle was held as in the bulk. The whole stack's atoms and its third cell vector were then relaxed in r²SCAN+rVV10, with PET-MAD proposing the steps. Every other method is a single point on that structure. A barrier is the distance from the Fermi level to the film's band edge, extrapolated to its outermost cations along the straight line of the electrostatic potential at its middle's atoms, whose slope is the field. In a polar (001) fluorite that line is fitted with a tail from each face, which falls to 31% a plane, so its field is the one that the middle would have without the faces' distortions. r²SCAN+rVV10's edges are those of a crystal that repeats the film's middle, on a Γ-centred mesh and without spin–orbit coupling. Each other method's edges are those, moved by its difference from r²SCAN+rVV10 in the bulk. r²SCAN+rVV10, PBEsol, LDA and RPBE, whose gaps are too small, are each self-consistent in the whole stack. The values with HSE06's edges keep r²SCAN+rVV10's potential and Fermi level in the stack. HSE06's shift of the bulk's edges is calculated with the PAW file Pb_d, and everything else with Pb_d_GW. The polarisation is the Berry phase of the crystal that repeats the middle, and the displacement field adds the electrons' response to the film's field, by PBEsol's optical permittivity. A layer's offset is null where it lacks a fifth or more of the bulk's anions. A contact is a pair within 1.2 times the sum of its covalent radii, and isn't a bond where anions lie between two metals.", "known_errors": "These ideal interfaces miss our marks against measured ones, which are rough, oxidised and full of defects. Our 52 barriers with HSE06's edges are a mean of 0.6 eV (28%) off, counting three that we couldn't calculate as wholly wrong, and their changes between electrodes 0.47 eV (94%), with 71% of signs right. In GaN the Fermi level always came out too near the valence band, by up to 1.2 eV. In our own tests, HSE06 in the whole stack differed from its edges alone by a mean of 0.15 eV, and by up to 0.7 (25%). An electrode twice as thick moved two stacks' barriers by up to 0.07 eV (3%), and Quantum ESPRESSO matched VASP's PBEsol barriers to a mean of 0.01 eV (under 1%). The barriers' changes on switching also miss our mark. Eight are a mean of 0.7 eV (130%) from measured ones, which is worse than guessing no change. SrRuO₃'s screening length on BaTiO₃ is 2.1 and 3.4 times two measured ones. An electrode twice as thick moved two stacks' changes by 0.05 eV (14 and 10%). Faces of nearly the same energy can have very different barriers, and the search can miss a lower one. Between HfO₂, Hf₀.₅Zr₀.₅O₂ and ZrO₂ on one electrode, beyond the usual shift between those films, 30% of the barriers differed by over 0.25 eV (14% of their mean), and the worst by 2.5 eV, which can reverse the change on switching. So such a difference may come from the face that was found, and not from the film or electrode.", "numerical_checks": "The relaxation took 13 DFT points, and left a largest force of 0.031 eV/Å. A single point with spin ended with moments of up to 1.82 µB, on V, and an energy 0.232 eV a cell lower. A finer k-mesh moves PBEsol's barriers by up to 0.063 eV (3.7% of its gap), and the voltage across the film from 0.033 to 0.041 V (by 23%). Spin moves r²SCAN+rVV10's barriers by up to 0.001 eV (0.1% of its gap), and the voltage across the film from 0.097 to 0.099 V (by 1%).", "doubts": ["The electrode is strained by up to 7.9%.", "Some of these results are doubtful; see the notes after them."], "the_film's_bulk": {"lattice": "stress-free", "atoms_in_its_cell": 5, "that_cell's_r²SCAN+rVV10_edges_A": [3.879, 3.879, 4.179], "angles_deg": [90.0, 90.0, 90.0], "gaps_eV": {"r²SCAN+rVV10": 2.04, "PBEsol": 1.7, "LDA": 1.64, "RPBE": 1.78, "TASK": 2.55, "HSE06": 2.94}, "the_polar_phase's_r²SCAN+rVV10_polarisation_across_the_film_uC_per_cm2": 91.8, "its_PBEsol_optical_permittivity": 6.77}, "the_electrodes": {"crystal": "bcc V", "face": "V(001)", "r²SCAN+rVV10_bulk_a_b_c_A": [2.979, 2.979, 2.979], "principal_strains_to_fit_the_film_percent": [-7.9, -7.9], "atomic_planes": 6, "atoms_in_its_first_plane": {"V": 2}}, "on_switching": {"about": "The downward state is the upward one inverted. Each electrode keeps one registry in both polarities, but its bonding can change. The effective screening length is ε₀ times the barrier's change over the displacement field's, and is negative where that bonding outweighs the imperfect screening.", "either_electrode": {"electron_barrier_with_the_polarisation_pointing_away_less_towards_it_eV": {"the_methods_agree_in_sign": "too close to tell"}}}, "polarised_upwards": {"outcome": "It stays polar, with 104% of the bulk's polarisation across its middle.", "between_the_outermost_cation_planes_A": 33.41, "r²SCAN+rVV10_in_the_middle": {"upward_polarisation_of_its_structure_at_no_field_uC_per_cm2": 95.8, "upward_displacement_field_uC_per_cm2": 96.0, "strain_across_the_film_percent": 0.9}, "r²SCAN+rVV10_cation_planes_from_the_bottom": {"height_A": [0.0, 1.91, 4.19, 6.13, 8.41, 10.35, 12.62, 14.57, 16.84, 18.78, 21.05, 22.99, 25.26, 27.2, 29.44, 31.42, 33.41], "cations'_offset_above_their_layer's_anions_A": [0.49, 0.36, 0.52, 0.36, 0.51, 0.36, 0.51, 0.36, 0.51, 0.36, 0.5, 0.36, 0.5, 0.36, 0.47, 0.41, 0.1], "that_offset_in_the_bulk_A": [0.47, 0.34, 0.47, 0.34, 0.47, 0.34, 0.47, 0.34, 0.47, 0.34, 0.47, 0.34, 0.47, 0.34, 0.47, 0.34, 0.47], "states_at_the_Fermi_level_per_eV_and_cation": [0.072, 0.18, 0.0047, 0.049, 0.00076, 0.035, 0.00035, 0.028, 0.00026, 0.023, 0.00022, 0.016, 0.00049, 0.012, 0.013, 0.62, 0.15], "cations'_mean_Bader_charge_e": [1.25, 2.28, 1.42, 2.28, 1.42, 2.28, 1.42, 2.28, 1.42, 2.28, 1.42, 2.28, 1.42, 2.28, 1.42, 2.24, 0.51]}, "r²SCAN+rVV10_interfaces": {"bottom": {"outermost_cations_to_the_electrode's_first_plane_A": 2.52, "that_plane's_buckling_A": 0.56, "outermost_non-metals'_heights_beyond_those_cations_A": {"O": [0.49]}, "contacts_from_the_film_to_the_electrode": [{"pair": "O–V", "per_nm2": 6.6, "shortest_and_mean_A": [1.75, 1.75]}, {"pair": "Pb–V", "per_nm2": 33.2, "shortest_and_mean_A": [2.8, 3.39]}], "Bader_charge_of_the_electrode's_nearer_half_e_per_nm2": 3.67, "outermost_non-metals'_mean_Bader_charges_e": {"O": -1.21}, "search": "PET-MAD relaxed 4 structures, and DFT tried 2. In J/m² over the chosen one, as the mean of both polarities, they had 0.09, 0.00 in r²SCAN+rVV10, roughly, and -0.18, 0.00 on PET-MAD."}, "top": {"outermost_cations_to_the_electrode's_first_plane_A": 2.27, "that_plane's_buckling_A": 0.78, "outermost_non-metals'_heights_beyond_those_cations_A": {"O": [-0.1]}, "contacts_from_the_film_to_the_electrode": [{"pair": "O–V", "per_nm2": 6.6, "shortest_and_mean_A": [1.98, 1.98]}, {"pair": "Pb–V", "per_nm2": 33.2, "shortest_and_mean_A": [2.66, 3.19]}], "Bader_charge_of_the_electrode's_nearer_half_e_per_nm2": 2.8, "outermost_non-metals'_mean_Bader_charges_e": {"O": -1.25}, "search": "PET-MAD relaxed 4 structures, and DFT tried 2. In J/m² over the chosen one, as the mean of both polarities, they had 0.09, 0.00 in r²SCAN+rVV10, roughly, and -0.18, 0.00 on PET-MAD."}}, "r²SCAN+rVV10_structure": {"formula": "Pb9O25Ti8V12", "cell_A": [[3.879, 0.0, 0.0], [0.0, 3.879, 0.0], [1.939, 0.0, 46.934]], "atoms_x_y_z_A": "V 1.94 1.94 -6.03; V 0.00 0.00 -5.91; V 0.00 1.94 -4.32; V 1.94 0.00 -4.27; V 0.00 0.00 -2.80; V 1.94 1.94 -2.24; O 1.94 1.94 -0.49; Pb 0.00 0.00 0.00; O 1.94 0.00 1.55; O 0.00 1.94 1.55; Ti 1.94 1.94 1.91; O 1.94 1.94 3.67; Pb 0.00 0.00 4.19; O 1.94 0.00 5.77; O 0.00 1.94 5.77; Ti 1.94 1.94 6.13; O 1.94 1.94 7.89; Pb 0.00 0.00 8.41; O 1.94 0.00 9.99; O 0.00 1.94 9.99; Ti 1.94 1.94 10.35; O 1.94 1.94 12.11; Pb 0.00 0.00 12.62; O 1.94 0.00 14.21; O 0.00 1.94 14.21; Ti 1.94 1.94 14.57; O 1.94 1.94 16.33; Pb 0.00 0.00 16.84; O 1.94 0.00 18.42; O 0.00 1.94 18.42; Ti 1.94 1.94 18.78; O 1.94 1.94 20.55; Pb 0.00 0.00 21.05; O 1.94 0.00 22.64; O 0.00 1.94 22.64; Ti 1.94 1.94 22.99; O 1.94 1.94 24.76; Pb 0.00 0.00 25.26; O 1.94 0.00 26.85; O 0.00 1.94 26.85; Ti 1.94 1.94 27.20; O 1.94 1.94 28.97; Pb 0.00 0.00 29.44; O 1.94 0.00 31.01; O 0.00 1.94 31.01; Ti 1.94 1.94 31.42; O 1.94 1.94 33.31; Pb 0.00 0.00 33.41; V 1.94 1.94 35.29; V 0.00 0.00 36.07; V 1.94 0.00 37.57; V 0.00 1.94 37.60; V 0.00 0.00 39.17; V 1.94 1.94 39.37"}}, "notes_on_the_results": {"doubts": ["In this stack, in r²SCAN+rVV10 a band edge at a face is past the Fermi level, so carriers have spilled into the film and fill its middle. "]}, "run_times": ["r²SCAN+rVV10 relaxation of the film's bulk crystal in VASP (5 atoms): 538 s on 32 vCPUs (AMD EPYC).", "r²SCAN+rVV10, PBEsol, LDA, RPBE, TASK band edges of the film's bulk crystal in VASP (5 atoms): 48 s on 32 vCPUs (AMD EPYC).", "r²SCAN+rVV10, HSE06 band edges of the film's bulk crystal in VASP (5 atoms): 689 s on 32 vCPUs (AMD EPYC).", "r²SCAN+rVV10 Berry phases and PBEsol optical permittivity of the film's bulk crystal in VASP (5 atoms): 880 s on 32 vCPUs (AMD EPYC).", "r²SCAN+rVV10 relaxation of an electrode's bulk crystal in VASP (2 atoms): 310 s on 16 vCPUs (AMD EPYC).", "search for an interface's structure with the learned potential PET-MAD, 2 runs (29 atoms): 50 to 53 s each on 8 vCPUs (Intel Xeon).", "first relaxation of a capacitor with the learned potential PET-MAD, 3 runs (34 to 54 atoms): 17 to 24 s each on 8 vCPUs (Intel Xeon).", "r²SCAN+rVV10 relaxation of a capacitor in VASP, with steps from PET-MAD, 4 runs (34 to 54 atoms): 563 to 3,185 s each on 32 vCPUs (AMD EPYC).", "r²SCAN+rVV10 single point of a capacitor in VASP, with Bader charges by critic2 (54 atoms): 605 s on 32 vCPUs (Intel Xeon).", "PBEsol, LDA, RPBE single points of a capacitor in VASP (54 atoms): 511 s on 32 vCPUs (AMD EPYC).", "PBEsol single point of a capacitor in VASP (54 atoms): 597 s on 32 vCPUs (AMD EPYC).", "r²SCAN+rVV10 single point of a capacitor with spin in VASP (54 atoms): 1,655 s on 32 vCPUs (AMD EPYC).", "single points of a capacitor in VASP, with no result: 672 s on 32 vCPUs (AMD EPYC).", "r²SCAN+rVV10 band edges and Berry phase of a crystal that repeats the film's middle in VASP (5 atoms): 118 s on 32 vCPUs (AMD EPYC)."]}